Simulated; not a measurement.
{"formula": "Bi3InSe6", "space_group": "R3m", "property": "piezoelectric response", "method": {"name": "r²SCAN+rVV10, from the Berry phases and stresses of strained cells, the Born charges and the vibrations at Γ, at 0 K, with the response to a field in r²SCAN", "program": "dft", "known_error": "In our tests of r²SCAN on three crystals like wurtzite, d₃₃ was 2 to 20% from the measured one, and a soft crystal's coefficients, or those whose electrons' and atoms' parts largely cancel, can be much further off."}, "notes": ["The coefficients are the independent ones of one domain, in Voigt's notation, with x along a and y in the plane of a and b. e is for a held strain, and d for a free crystal. Both change sign in the inverted crystal.", "The remaining notes are on the crystal's structure and ground state.", "The ground state's two gaps alone don't show whether spin–orbit coupling has inverted the bands.", "Without spin–orbit coupling, the gap in r²SCAN+rVV10 of a compound of Pb, Bi or Po can be far wider than the real one, as it is in PbTe and Bi₂Te₃.", "With spin–orbit coupling a gap in r²SCAN+rVV10 is usually too narrow, unless the bands are inverted, so it needn't be nearer the real one than the gap without."], "caution": "Some of these results are doubtful; see the notes after them.", "structure": {"cell": {"a": 4.096, "c": 58.049}, "sites": [["Bi", "3a", 0, 0, 0], ["Bi", "3a", 0, 0, 0.1028], ["Bi", "3a", 0, 0, 0.5035], ["In", "3a", 0, 0, 0.6023], ["Se", "3a", 0, 0, 0.1972], ["Se", "3a", 0, 0, 0.2994], ["Se", "3a", 0, 0, 0.4089], ["Se", "3a", 0, 0, 0.6936], ["Se", "3a", 0, 0, 0.803], ["Se", "3a", 0, 0, 0.9136]], "relaxed_in": "r²SCAN+rVV10", "starting_structure": "a calculated one from the Materials Project"}, "values": {"largest_longitudinal_e_C_per_m2": 1.8, "largest_longitudinal_d_pC_per_N": 48.2, "largest_shear_d_pC_per_N": 93.1, "size_of_hydrostatic_d_pC_per_N": 5.1, "largest_longitudinal_g_mV_m_per_N": 77.0, "largest_thickness_coupling_k2_percent": 8.2, "largest_shear_thickness_coupling_k2_percent": 19.7, "largest_clamped_film_e31f_C_per_m2": 2.24, "largest_harvesting_figure_GPa": 8.1, "e_C_per_m2": {"e15": -0.77, "e22": 1.53, "e31": -0.19, "e33": -0.14}, "d_pC_per_N": {"d15": -52.8, "d22": 38.3, "d31": -1.2, "d33": -2.8}, "elastic_constants_GPa": {"C11": 76.3, "C12": 38.1, "C13": 19.3, "C33": 35.6, "C44": 12.8, "C14": 1.2}}, "ground_state": {"method": "r²SCAN+rVV10", "program": "dft", "energy_above_hull_meV_per_atom": 4, "magnetic_order": "none"}, "notes_on_the_results": {"notes": ["The longitudinal e is largest in size along (x, y, z) = (0.00, −0.96, 0.30), at −1.80 C/m². Of that, −0.25 comes from the electrons with the atoms held, and −1.55 from the atoms' shifts, to which the vibration at 69 cm⁻¹ (70% Se and 29% Bi, by kinetic energy) gives −1.43.", "A plate's most nearly longitudinal thickness vibration has a coupling k² of up to 8.2%, with the plate's normal along (x, y, z) = (0.00, −0.80, 0.61). Along it, the static permittivity with the cell held is 48.3, and the stiffness against stretching is 58 GPa. A shear thickness vibration's k² is up to 19.7%, with the normal along a. Its motion is along (x, y, z) = (0.00, 0.95, 0.30), with an e of 1.69 C/m² in size and a stiffness at zero field of 19.2 GPa. The static permittivity along that normal is 68.4.", "In a film that its substrate holds in the plane, the transverse coefficient e₃₁,f, which is the charge on its faces for a stretch in the plane, is up to 2.24 C/m² in size, with the film's normal along (x, y, z) = (0.00, −0.98, 0.20). With that normal, e₃₁,f is +2.24 C/m² for a stretch along (x, y, z) = (1.00, 0.00, 0.00), against +0.65 for one across that. Of the +2.24, +0.23 comes from the electrons with the atoms held, and +2.01 from the atoms' shifts, to which the vibration at 69 cm⁻¹ (70% Se and 29% Bi, by kinetic energy) gives +1.72. The harvesting figure e₃₁,f²/ε is up to 8.1 GPa, with the normal along (x, y, z) = (0.00, −0.90, 0.43), where e₃₁,f is 2.15 C/m² in size and the film's relative permittivity is 63.8.", "In size, the largest longitudinal d is 48.2 pC/N, along (x, y, z) = (0.00, −0.94, 0.34). The largest voltage coefficient g of a plate with electrodes on its faces, which is d over the free crystal's permittivity, both along its normal, is 77.0 mV m/N, along (x, y, z) = (0.00, −0.78, 0.62). The largest shear coefficient of any cut is 93.1 pC/N in size, with the field along a, and the shear in a plane that contains the field. The hydrostatic coefficient, which is the polarisation that an equal pressure on all sides gives, is 5.1 pC/N in size. For a field along the polar axis, in whichever sense gives the larger result, the least of the three principal strain coefficients is 1.2 pC/N, so the crystal swells in every direction.", "A run warned that its k-mesh is coarse for the Berry phase, since the states at two neighbouring points overlap by only 0.79. So e and the figures that follow from it may be off, by an amount that we haven't tested.", "The lowest vibration at Γ, at 16 cm⁻¹, is too near zero to tell whether the crystal would distort.", "Spin–orbit coupling more than halves the gap in r²SCAN+rVV10, so these values, which leave it out, may be far off."]}, "run_times": {"this_property": ["r²SCAN+rVV10 finite-difference Γ-point phonons with their ground state (10 atoms, 169 k-points): 2.1 min on 16 vCPUs (AMD EPYC).", "r²SCAN DFPT permittivity and Born charges with their ground state (10 atoms, 169 k-points, further k-points of its own for the field's response): 1.9 min on 16 vCPUs (AMD EPYC).", "r²SCAN+rVV10 single point with Berry-phase polarisation, 5 runs (10 atoms, 11×11×11 k-mesh): 30 to 94 s each on 16 vCPUs (AMD EPYC), summing to 6.3 min.", "Together these used 2.7 vCPU-hours."]}}